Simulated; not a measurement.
{"formula": "ZnInVF6", "space_group": "C2", "property": "surface energy and band edges", "of": {"face": "(0 0 1)", "termination": "half a plane of In, with 3 F at 1.86 Å beneath it as cut"}, "method": {"name": "r²SCAN+U (U = 1 eV on V) on a slab, with HSE06 for the band edges that are marked so", "program": "dft", "known_error": "Magnets with a gap are untested, and on ten faces of other crystals ionisation energies were on average 0.8 eV too low in r²SCAN and 0.4 eV off in HSE06, and up to 1.7 and 1.1 too low. No slab in those tests had a U."}, "notes": ["The slab was started in the crystal's magnetic order, and no other was tried at the face.", "The moments are sizes, for each element's outermost atoms, however deep those lie. Each is within a sphere whose radius is about 0.4 of its atom's shortest bond, so a change in that bond at the face changes the value by that alone.", "The cut leaves half of one plane on each side, and a face that ends in a whole plane can have very different values.", "The cut breaks 12.1 In–F (2.69 to 2.82 Å) bonds per nm², for the two new faces together.", "The slab is bare and stoichiometric. A learned potential (PET-OMat) chose its cut and starting positions, from which r²SCAN+U relaxed it, with its middle held. A reconstruction may have been missed.", "The remaining notes are on the crystal's structure and ground state.", "In our tests on five chlorides and bromides, the gap in r²SCAN with a U was up to 1.5 eV too narrow. We have tested no fluoride, whose gap may be several eV too narrow.", "r²SCAN+U can choose the wrong magnetic order, or give one to a crystal that really has none.", "With a U, an order of the d orbitals can distort a crystal far more than it really does."], "caution": "Some of these results are doubtful; see the notes after them.", "structure": {"cell": {"a": 5.393, "b": 9.181, "c": 5.9, "beta": 90.64}, "sites": [["Zn", "2a", 0, 0, 0], ["In", "2b", 0, 0.6768, 0.5], ["V", "2a", 0, 0.3373, 0], ["F", "4c", 0.1194, 0.1741, 0.1834], ["F", "4c", 0.182, 0.4732, 0.1853], ["F", "4c", 0.1958, 0.8531, 0.184]], "relaxed_in": "r²SCAN+U (U = 1 eV on V)", "starting_structure": "a calculated one from the Alexandria database", "slab": {"atoms": 54, "thickness_A": 17.7, "surface_cell": {"a": 5.39, "b": 9.18, "gamma": 90.0}}}, "values": {"surface_energy_J_per_m2": 0.07, "ionisation_energy_eV": 5.77, "electron_affinity_eV": 4.12, "ionisation_energy_hse06_eV": 6.46, "electron_affinity_hse06_eV": 3.24, "gap_at_face_eV": 1.66, "tensile_surface_stress_averaged_over_directions_N_per_m": 0.2, "outer_atoms_move_out_from_slab_middle_A": {"In": -0.41}, "moment_within_spheres_of_topmost_atoms_μB": {"V": 1.52}, "their_moment_within_spheres_in_the_crystal_μB": {"V": 1.54}}, "ground_state": {"method": "r²SCAN+U", "program": "dft", "energy_above_hull_meV_per_atom": 49, "magnetic_order": "ferromagnetic", "kind_of_order_is_decided_in_this_method": false}, "notes_on_the_results": {"notes": ["The face is weakly bound and r²SCAN+U lacks long-range dispersion forces, so its surface energy may be too low.", "In HSE06 the crystal and the slab may have their open shells in different states, so its band edges are less sure.", "In the slab's middle, the orbitals that have a U started from the crystal's own filling. Near its faces they went on from a thinner slab's, which had started from that too. The free atoms were slightly shaken. Some or all of the outer V ions ended in another filling than the crystal's. The outer ions' other fillings weren't searched, and one may lie lower.", "The remaining notes are on the crystal's structure and ground state.", "The crystal's relaxation began in space group P312 with 9 atoms in the primitive cell, and didn't keep that symmetry.", "The magnetic order is undecided, since the lowest states are too close to rank with confidence.", "The gap depends on the order: in r²SCAN+U and on the same k-points, another state, with opposed spins and no net moment, has a gap that is 0.13 eV wider."]}, "run_times": {"this_property": ["The learned potential PET-OMat, first guess at the structure, which DFT may not use (9 atoms): 13 s on 4 vCPUs (AMD EPYC).", "The learned potential PET-OMat, screening and relaxations of candidate slabs, 4 runs (at most 96 atoms): from 62 s (1 face) to 5.6 min (14 faces) on 16 vCPUs, summing to 10 min.", "r²SCAN+U relaxation in a fixed cell, 11 runs (spin-polarised): from 19 s (9 atoms, 108 k-points, 6 steps) to 6.5 min (54 atoms, 6 k-points, cell with vacuum, 22 steps) on 16 vCPUs (AMD EPYC), summing to 26 min.", "r²SCAN+U single point, 18 runs (spin-polarised): from 16 s (18 atoms, 60 k-points) to 14 min (72 atoms, 55 k-points, cell with vacuum) on 16 vCPUs, summing to 40 min.", "r²SCAN+U single point, 3 runs (9 atoms, spin-polarised): from 16 s to 25 s (both of those: 108 k-points) on 4 vCPUs (AMD EPYC), summing to 60 s.", "r²SCAN+U single point (144 atoms, 30 k-points, spin-polarised, cell with vacuum): 23 min on 32 vCPUs (AMD EPYC).", "r²SCAN+U single point with band energies, 3 runs (spin-polarised, cell with vacuum): from 2.1 min (54 atoms, 12 k-points, bands at 22 k-points) to 3.5 min (81 atoms, 9 k-points, bands at 17 k-points) on 16 vCPUs (AMD EPYC), summing to 7.9 min.", "r²SCAN+U single point with band energies (9 atoms, 48 k-points, bands at 1 k-point, spin-polarised): 8 s on 4 vCPUs (AMD EPYC).", "HSE06 single point with band energies (9 atoms, 48 k-points, bands at 3 k-points, spin-polarised): 42 s on 16 vCPUs (AMD EPYC).", "HSE06 single point, 3 runs (spin-polarised, cell with vacuum): from 70 min (36 atoms, 6 k-points) to 2.3 h (54 atoms, 4 k-points) on 16 vCPUs (AMD EPYC), summing to 4.8 h.", "Together these used 112 vCPU-hours.", "These runs were for 7 cuts of its faces together."]}}